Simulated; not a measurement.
{"formula": "Ca2Bi2O7", "space_group": "Imma", "property": "vacancy", "of": {"defect": "Bi vacancy", "site": ["Bi", "4d", 0.25, 0.25, 0.75], "charge": 0}, "method": {"name": "r²SCAN supercell, relaxed in a fixed cell", "program": "dft", "known_error": "In 25 pure metals the vacancy's energy was 0.3 eV from the measured one on average and up to 1.1 eV off, and five vacancies other than O's in compounds with a gap were 0.2 to 1.1 eV too low; no alloy or metallic compound was checked, and of magnetic compounds only two oxides, whose O vacancies were 0.3 and 0.9 eV too high."}, "notes": ["Those differ slightly, which adds to the error of any difference between the runs, and can by itself fail a check.", "It is in a supercell of 88 atoms that repeats every 10.8 Å.", "In the compound the chemical potential of Bi is at most its element's, and wherever it is lower, the vacancy costs less by as much.", "This functional tends to spread electrons that may really be localised, with a distortion and a deep level, and no starting structure was made to localise a single one.", "Only the neutral defect was calculated, though in a crystal with a gap a charged one may cost less.", "An element's sites are numbered in the order in which the structure lists them.", "The values leave out spin–orbit coupling."], "caution": "Some of these results are doubtful; see the notes after them.", "values": {"formation_energy_with_its_atom_put_in_its_element_eV": 7.75, "the_same_with_no_atom_moved_eV": 11.55, "element_as": "rhombohedral Bi (space group R-3m)", "change_of_net_moment_muB": null}, "structure": {"cell": {"a": 7.655, "b": 10.629, "c": 7.642}, "sites": [["Ca", "4a", 0, 0, 0], ["Ca", "4c", 0.25, 0.25, 0.25], ["Bi", "4b", 0, 0, 0.5], ["Bi", "4d", 0.25, 0.25, 0.75], ["O", "4e", 0, 0.25, 0.8531], ["O", "8h", 0, 0.0971, 0.2641], ["O", "16j", 0.2177, 0.1182, 0.5525]], "relaxed_in": "r²SCAN", "starting_structure": "a guess, made by putting other elements into another crystal's structure, and relaxing or resizing it with learned potentials"}, "ground_state": {"method": "r²SCAN", "program": "dft", "energy_above_hull_meV_per_atom": 0, "magnetic_order": "none"}, "notes_on_the_results": {"notes": ["Another defect let the crystal relax to a form that is 4 meV per atom lower, so the crystal is unstable at 0 K.", "Of the sites that DFT relaxed, the cheapest is Bi2.", "Relaxing moves the nearest atoms: 6 O by up to 0.18 Å inwards. That counts only the distance from the site, and the whole move is up to 0.78 Å. The distances that shorten by 0.4 Å or more, to under 3.6 Å, are 2 O–O from 2.80 to 1.31 Å, 4 Bi–O from 3.79 to 3.37 Å, 4 O–O from 4.10 to 3.39 Å and 4 O–O from 3.80 to 3.40 Å.", "It has no net moment in this cell, where both spins share an odd number of electrons equally, though a lone vacancy would have at least one unpaired. Some of its spins oppose each other, with up to 0.3 μB on one atom. The crystal's gap in r²SCAN is 1.00 eV, and the vacancy leaves 2.0 electrons in it, about 0.3 eV above the valence band, and 2.0 electrons in it, about 0.7 eV above the valence band, and 1.0 electrons in the conduction band or near it. Further filled levels lie up to about 0.1 eV above the valence band. Electrons or holes crowd the band of so small a cell, and an estimate of that, 0.47 eV, has been taken off the energy. Even so, the vacancy's energy can lie 0.5 eV from a lone one's.", "The vacancy is set against the supercell relaxed without it, which lies 0.05 eV under the undistorted crystal. A learned potential (PET-OMat) finds the crystal itself ready to distort, as DFT does, so DFT started from the undistorted crystal. There was no general search for other minima, and one may be lower. Four further starting structures for DFT, on one of the sites, had a new bond between two of the vacancy's anions. Those gave no clearly lower form. Also relaxed: Bi2 from a starting structure with bonded anions, at the same energy, but 0.47 eV lower without our estimates for crowded bands (its largest move is O's 1.82 Å, its shortest new contact is O–O at 1.33 Å and its highest filled level lies about 0.5 eV above the valence band); Bi2 from a starting structure with bonded anions, 0.39 eV higher, but 0.09 eV lower without our estimates for crowded bands (its largest move is O's 1.58 Å, its shortest new contact is O–O at 1.31 Å and its highest filled level lies about 0.6 eV above the valence band); Bi2 from a starting structure with bonded anions, 0.66 eV higher (its largest move is O's 0.85 Å, its shortest new contact is O–O at 1.21 Å and its highest filled level lies about 0.4 eV above the valence band); Bi2 from a starting structure with bonded anions, 0.94 eV higher; Bi1, 2.79 eV higher.", "The remaining notes are on the crystal's structure and ground state.", "At its size, the gap in r²SCAN is typically 20 to 40% too narrow, by our tests, and can be under half the real one."]}, "run_times": {"this_property": ["The learned potential PET-OMat, relaxations of a supercell with a vacancy (87 atoms, 2 defect positions): 94 s on 16 vCPUs (AMD EPYC).", "r²SCAN relaxation in a fixed cell, 14 runs (9 k-points): from 36 s (88 atoms, 5 steps) to 3.5 min (87 atoms, spin-polarised, 11 steps) on 16 vCPUs (AMD EPYC), summing to 30 min.", "r²SCAN single point, 18 runs: from 38 s (88 atoms, 16 k-points) to 3.3 min (87 atoms, 9 k-points, spin-polarised) on 16 vCPUs (AMD EPYC), summing to 27 min.", "r²SCAN single point, 2 runs (22 atoms): 12 s (36 k-points) and 16 s (4×4×4 k-mesh) on 4 vCPUs (AMD EPYC).", "r²SCAN single point, 2 runs (87 atoms, 9 k-points, spin-polarised): 3.7 to 4.3 min each on 16 vCPUs (AMD EPYC).", "Together these used 18 vCPU-hours.", "Its runs, timed or not, include those on the perfect crystal, but not any shared ones behind its element's energy."]}}